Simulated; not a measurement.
{"formula": "Cr2O3", "space_group": "R-3c", "property": "the elastic constants, and the bulk, shear and Young's moduli", "method": {"name": "small strains, starting from the crystal as relaxed in r²SCAN", "program": "VASP 6.6.1", "run_in": "r²SCAN", "as_run": ["VASP strained the relaxed crystal, in r²SCAN."], "in_general": "The cell is strained slightly along each independent direction, its atoms are relaxed, and the elastic constants are read from the stresses, in the ground state's own method and magnetic order. The moduli are Hill's means for a dense polycrystal at 0 K. They say how a perfect crystal gives at first, and nothing of when it yields or breaks. Our DFT code, VASP or ABINIT gives the forces and stresses, and our own scripts fit the constants to them. Outside our DFT code they also relax the atoms, and they correct VASP's stress for its cutoff."}, "notes": ["VASP strained the relaxed crystal, in r²SCAN."], "values": {"bulk_modulus_in_GPa": 233, "shear_modulus_in_GPa": 119, "Young's_modulus_in_GPa": 304}, "structure": {"cell": {"a": 4.947, "c": 13.645}, "sites": [["Cr", "12c", 0, 0, 0.1531], ["O", "18e", 0.3072, 0, 0.25]], "relaxed_in": "r²SCAN", "starting_structure": "a measured one from the Crystallography Open Database"}, "notes_on_the_results": {"notes": ["Elastic constants in GPa (atoms relaxed under strains of about 1%, x along a and y in the plane of a and b): C₁₁ = 365, C₁₂ = 149, C₁₃ = 178, C₃₃ = 357, C₄₄ = 157, C₁₄ = −23.4.", "A polycrystal, by Hill's mean: bulk modulus 233 GPa, shear modulus 119 GPa, Young's modulus 304 GPa, Poisson's ratio 0.28."]}, "run_times": {"this_calculation": ["The learned potential PET-OMat, finite-difference Hessian to precondition DFT's relaxation, 5 runs (10 atoms): 8 to 11 s each on 4 vCPUs (Intel Xeon), summing to 49 s.", "VASP, r²SCAN relaxation in a fixed cell for the elastic constants, 5 runs (10 atoms, 6×6×6 k-mesh, spin-polarised): from 3.9 min (2 steps) to 15 min (4 steps) on 16 vCPUs, summing to 57 min.", "Together these used 15 vCPU-hours."]}}